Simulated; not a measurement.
{"formula": "FeRh2Pt", "space_group": "I-4m2", "property": "band gap", "method": {"name": "HSE06, without phonons or spin–orbit coupling", "program": "dft", "known_error": "In our tests HSE06 closed several narrow gaps, of up to 0.3 eV, and an optical one of 0.75 eV. A zero can also be false where the real crystal has a lower symmetry."}, "notes": ["The remaining notes are on the crystal's structure and ground state.", "r²SCAN puts the magnetic metals Cr, Fe and Co too low in energy beside many of their compounds, so one that has been made can seem unstable, most of all where that element is among its competing phases.", "r²SCAN can give a metal moments that are too large, or that the real one lacks, and can choose the wrong order."], "structure": {"cell": {"a": 3.816, "c": 7.627}, "sites": [["Fe", "2a", 0, 0, 0], ["Rh", "2b", 0, 0, 0.5], ["Rh", "2c", 0, 0.5, 0.25], ["Pt", "2d", 0, 0.5, 0.75]], "relaxed_in": "r²SCAN", "starting_structure": "a calculated one from the Alexandria database"}, "values": {"band_gap_eV": 0.0}, "ground_state": {"method": "r²SCAN", "program": "dft", "energy_above_hull_meV_per_atom": 40, "band_gap_eV": 0.0, "band_gap_with_spin_orbit_eV": 0.0, "magnetic_order": "ferromagnetic"}, "notes_on_the_results": {"notes": ["Neither spin has a gap at the Fermi level in HSE06.", "The remaining notes are on the crystal's structure and ground state.", "The crystal lies 40 meV per atom above another structure of this formula, one from OQMD in space group P4/mmm."]}, "run_times": {"this_property": ["HSE06 single point with band energies (4 atoms, 245 k-points, bands at 10 k-points, spin-polarised): 26 s on 16 vCPUs (AMD EPYC).", "HSE06 single point (4 atoms, 245 k-points, spin-polarised): 22 s on 16 vCPUs (AMD EPYC).", "Together these used 13 vCPU-minutes."]}}